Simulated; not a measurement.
{"material": "amorphous P₂O₅ on GaN", "family": "amorphous insulators on GaN and silicon carbide", "design": {"channel": "GaN", "host": "P", "guest": null, "share": 0.1, "nitrogen": 0}, "what": "one periodic stack of amorphous P₂O₅ and GaN(0001), with two interfaces", "formula": "Ga120H18N120O89P32", "method": "Quenched from the melt with the learned potential PET-MAD, and partly relaxed in r²SCAN with the channel's inner planes held. The barriers use this stack's line-up, HSE06 edges for the channel, and dielectric-dependent PBE0 edges for the vibrating glass. The channel is two mirrored halves, whose backs are capped with hydrogen and face each other across a gap.", "check_against_measurements": {"summary": "Barriers for holes were compared with 18 photoemission values from three groups, mostly of simple oxides on GaN. A change of insulator within one group's values was 0.63 eV off, against 1.03 eV for predicting no change, but among the metal oxides alone it was hardly better than predicting no change. Barriers for electrons failed the same check (1.6 eV off, no better than no change), and oxynitrides, the interface's own dipole and the other properties are unchecked.", "properties": {"barrier for holes": {"bar": "missed, with an error in a change of 0.63 eV, where 0.5 was allowed and predicting no change gives 1.03", "least_change_taken_as_resolved": "0.65 eV"}}, "failed": {"barrier for electrons": "an error in a change of 1.63 eV, against a bar of 0.50 and 1.60 for predicting no change"}}, "known_limit": "Against 12 measured cases on GaN and SiC, ten of this method's conduction edges were within about 0.8 eV, as often high as low. MgO's was about 3 eV too low, and that of an oxide of Al and Ti 1.5 eV too high. So a change in the barrier for electrons between insulators was no better than predicting none.", "caveats": ["By our own rule, a cell is partly crystallised if its cations' strongest Bragg peak is over half a perfect crystal's. Glassy ones have 0.15 to 0.4 of it, and some lie between.", "The hybrid's gaps of these glasses can miss those of real films by about 2 eV either way. Silica's is 9.9 eV against a measured 8.9 (Afanas'ev and Stesmans, 2000), and MgO's barriers on GaN are 2.3 eV for holes and 0.1 for electrons, against a measured 1.2 and 2.8 (Supardan and colleagues, 2019)."], "quench_ps": 14.1, "partly_crystallised": false, "strongest_bragg_peak_of_the_cations": 0.274, "barriers_ev": {"electrons": null, "holes": null}, "r2scan_gap_at_one_k_point_ev": 0.121, "largest_force_left_ev_angstrom": 0.112, "structure_from_learned_potential": {"lattice_angstrom": [[9.567, 5.524, 0.0], [-9.567, 5.524, 0.0], [0.0, 0.0, 49.419]], "sites_fractional": [["Ga", 0.0019, 0.5013, 0.5682], ["Ga", 0.1664, 0.8341, 0.5676], ["Ga", 0.0046, 0.0097, 0.571], ["Ga", 0.1601, 0.3284, 0.5715], ["Ga", 0.3373, 0.666, 0.5685], ["Ga", 0.3358, 0.1687, 0.5663], ["Ga", 0.5053, 0.5033, 0.5657], ["Ga", 0.6691, 0.8367, 0.5668], ["Ga", 0.503, 0.0003, 0.567], ["Ga", 0.6678, 0.3312, 0.5669], ["Ga", 0.8374, 0.6695, 0.5661], ["Ga", 0.8334, 0.1676, 0.5677], ["N", 0.17, 0.6675, 0.5559], ["N", 0.3354, 0.9998, 0.5554], ["N", 0.1707, 0.1695, 0.555], ["N", 0.3353, 0.4982, 0.5556], ["N", 0.5009, 0.833, 0.5537], ["N", 0.5035, 0.3354, 0.5544], ["N", 0.6715, 0.6712, 0.5542], ["N", 0.8366, 0.0017, 0.5554], ["N", 0.667, 0.1659, 0.5542], ["N", 0.8345, 0.499, 0.5552], ["N", 0.0034, 0.8382, 0.554], ["N", 0.0007, 0.3355, 0.5551], ["Ga", 0.1674, 0.6668, 0.5157], ["Ga", 0.3334, 0.9995, 0.5153], ["Ga", 0.166, 0.1669, 0.5158], ["Ga", 0.3325, 0.4992, 0.5158], ["Ga", 0.4999, 0.8329, 0.5149], ["Ga", 0.5003, 0.3334, 0.5148], ["Ga", 0.6677, 0.6679, 0.5148], ["Ga", 0.8348, 0.0003, 0.5158], ["Ga", 0.6671, 0.1662, 0.515], ["Ga", 0.8339, 0.4997, 0.5153], ["Ga", 0.0009, 0.8352, 0.5153], ["Ga", 0.0008, 0.3336, 0.5158], ["N", 0.0, 0.5, 0.5022], ["N", 0.1667, 0.8333, 0.5022], ["N", 0.0, 0.0, 0.5022], ["N", 0.1667, 0.3333, 0.5022], ["N", 0.3333, 0.6667, 0.5022], ["N", 0.3333, 0.1667, 0.5022], ["N", 0.5, 0.5, 0.5022], ["N", 0.6667, 0.8333, 0.5022], ["N", 0.5, 0.0, 0.5022], ["N", 0.6667, 0.3333, 0.5022], ["N", 0.8333, 0.6667, 0.5022], ["N", 0.8333, 0.1667, 0.5022], ["Ga", 0.0, 0.5, 0.4626], ["Ga", 0.1667, 0.8333, 0.4626], ["Ga", 0.0, 0.0, 0.4626], ["Ga", 0.1667, 0.3333, 0.4626], ["Ga", 0.3333, 0.6667, 0.4626], ["Ga", 0.3333, 0.1667, 0.4626], ["Ga", 0.5, 0.5, 0.4626], ["Ga", 0.6667, 0.8333, 0.4626], ["Ga", 0.5, 0.0, 0.4626], ["Ga", 0.6667, 0.3333, 0.4626], ["Ga", 0.8333, 0.6667, 0.4626], ["Ga", 0.8333, 0.1667, 0.4626], ["N", 0.1667, 0.6667, 0.4497], ["N", 0.3333, 1.0, 0.4497], ["N", 0.1667, 0.1667, 0.4497], ["N", 0.3333, 0.5, 0.4497], ["N", 0.5, 0.8333, 0.4497], ["N", 0.5, 0.3333, 0.4497], ["N", 0.6667, 0.6667, 0.4497], ["N", 0.8333, 1.0, 0.4497], ["N", 0.6667, 0.1667, 0.4497], ["N", 0.8333, 0.5, 0.4497], ["N", 0.0, 0.8333, 0.4497], ["N", 1.0, 0.3333, 0.4497], ["Ga", 0.1667, 0.6667, 0.4101], ["Ga", 0.3333, 1.0, 0.4101], ["Ga", 0.1667, 0.1667, 0.4101], ["Ga", 0.3333, 0.5, 0.4101], ["Ga", 0.5, 0.8333, 0.4101], ["Ga", 0.5, 0.3333, 0.4101], ["Ga", 0.6667, 0.6667, 0.4101], ["Ga", 0.8333, 1.0, 0.4101], ["Ga", 0.6667, 0.1667, 0.4101], ["Ga", 0.8333, 0.5, 0.4101], ["Ga", 0.0, 0.8333, 0.4101], ["Ga", 1.0, 0.3333, 0.4101], ["N", 0.0, 0.5, 0.3971], ["N", 0.1667, 0.8333, 0.3971], ["N", 0.0, 0.0, 0.3971], ["N", 0.1667, 0.3333, 0.3971], ["N", 0.3333, 0.6667, 0.3971], ["N", 0.3333, 0.1667, 0.3971], ["N", 0.5, 0.5, 0.3971], ["N", 0.6667, 0.8333, 0.3971], ["N", 0.5, 0.0, 0.3971], ["N", 0.6667, 0.3333, 0.3971], ["N", 0.8333, 0.6667, 0.3971], ["N", 0.8333, 0.1667, 0.3971], ["Ga", 0.0, 0.5, 0.3575], ["Ga", 0.1667, 0.8333, 0.3575], ["Ga", 0.0, 0.0, 0.3575], ["Ga", 0.1667, 0.3333, 0.3575], ["Ga", 0.3333, 0.6667, 0.3575], ["Ga", 0.3333, 0.1667, 0.3575], ["Ga", 0.5, 0.5, 0.3575], ["Ga", 0.6667, 0.8333, 0.3575], ["Ga", 0.5, 0.0, 0.3575], ["Ga", 0.6667, 0.3333, 0.3575], ["Ga", 0.8333, 0.6667, 0.3575], ["Ga", 0.8333, 0.1667, 0.3575], ["N", 0.1667, 0.6667, 0.3446], ["N", 0.3333, 1.0, 0.3446], ["N", 0.1667, 0.1667, 0.3446], ["N", 0.3333, 0.5, 0.3446], ["N", 0.5, 0.8333, 0.3446], ["N", 0.5, 0.3333, 0.3446], ["N", 0.6667, 0.6667, 0.3446], ["N", 0.8333, 1.0, 0.3446], ["N", 0.6667, 0.1667, 0.3446], ["N", 0.8333, 0.5, 0.3446], ["N", 0.0, 0.8333, 0.3446], ["N", 1.0, 0.3333, 0.3446], ["H", 0.3333, 1.0, 0.3239], ["H", 0.1667, 0.1667, 0.3239], ["H", 0.3333, 0.5, 0.3239], ["H", 0.5, 0.8333, 0.3239], ["H", 0.6667, 0.6667, 0.3239], ["H", 0.6667, 0.1667, 0.3239], ["H", 0.8333, 0.5, 0.3239], ["H", 0.0, 0.8333, 0.3239], ["H", 1.0, 0.3333, 0.3239], ["Ga", 0.0029, 0.502, 0.9997], ["Ga", 0.1671, 0.8298, 0.0031], ["Ga", 0.0021, 0.9956, 0.001], ["Ga", 0.1749, 0.334, 0.9996], ["Ga", 0.3426, 0.6679, 0.0039], ["Ga", 0.3314, 0.1597, 0.9997], ["Ga", 0.4999, 0.498, 0.001], ["Ga", 0.673, 0.8385, 0.0002], ["Ga", 0.5, 0.9974, 0.0003], ["Ga", 0.6685, 0.3332, 0.0009], ["Ga", 0.8286, 0.6596, 0.0006], ["Ga", 0.8412, 0.1644, 0.0004], ["N", 0.172, 0.6645, 0.0131], ["N", 0.3366, 0.9985, 0.0139], ["N", 0.1682, 0.1656, 0.0127], ["N", 0.3359, 0.4975, 0.0145], ["N", 0.5073, 0.8388, 0.0141], ["N", 0.4973, 0.3283, 0.0128], ["N", 0.6642, 0.6669, 0.0128], ["N", 0.8397, 0.9994, 0.0144], ["N", 0.6703, 0.1649, 0.0112], ["N", 0.8358, 0.4973, 0.0136], ["N", 0.9956, 0.825, 0.0138], ["N", 0.0071, 0.3364, 0.0114], ["Ga", 0.1668, 0.6659, 0.053], ["Ga", 0.3344, 0.0006, 0.0531], ["Ga", 0.1669, 0.1667, 0.0524], ["Ga", 0.3336, 0.4988, 0.0535], ["Ga", 0.5021, 0.8351, 0.0533], ["Ga", 0.4991, 0.3323, 0.0525], ["Ga", 0.6663, 0.6671, 0.0525], ["Ga", 0.8343, 0.9997, 0.0531], ["Ga", 0.6673, 0.1663, 0.0521], ["Ga", 0.8339, 0.5, 0.0528], ["Ga", 0.9985, 0.8321, 0.053], ["Ga", 0.0014, 0.3341, 0.052], ["N", 0.0, 0.5, 0.0655], ["N", 0.1667, 0.8333, 0.0655], ["N", 0.0, 0.0, 0.0655], ["N", 0.1667, 0.3333, 0.0655], ["N", 0.3333, 0.6667, 0.0655], ["N", 0.3333, 0.1667, 0.0655], ["N", 0.5, 0.5, 0.0655], ["N", 0.6667, 0.8333, 0.0655], ["N", 0.5, 0.0, 0.0655], ["N", 0.6667, 0.3333, 0.0655], ["N", 0.8333, 0.6667, 0.0655], ["N", 0.8333, 0.1667, 0.0655], ["Ga", 0.0, 0.5, 0.1051], ["Ga", 0.1667, 0.8333, 0.1051], ["Ga", 0.0, 0.0, 0.1051], ["Ga", 0.1667, 0.3333, 0.1051], ["Ga", 0.3333, 0.6667, 0.1051], ["Ga", 0.3333, 0.1667, 0.1051], ["Ga", 0.5, 0.5, 0.1051], ["Ga", 0.6667, 0.8333, 0.1051], ["Ga", 0.5, 0.0, 0.1051], ["Ga", 0.6667, 0.3333, 0.1051], ["Ga", 0.8333, 0.6667, 0.1051], ["Ga", 0.8333, 0.1667, 0.1051], ["N", 0.1667, 0.6667, 0.1181], ["N", 0.3333, 1.0, 0.1181], ["N", 0.1667, 0.1667, 0.1181], ["N", 0.3333, 0.5, 0.1181], ["N", 0.5, 0.8333, 0.1181], ["N", 0.5, 0.3333, 0.1181], ["N", 0.6667, 0.6667, 0.1181], ["N", 0.8333, 1.0, 0.1181], ["N", 0.6667, 0.1667, 0.1181], ["N", 0.8333, 0.5, 0.1181], ["N", 0.0, 0.8333, 0.1181], ["N", 1.0, 0.3333, 0.1181], ["Ga", 0.1667, 0.6667, 0.1577], ["Ga", 0.3333, 1.0, 0.1577], ["Ga", 0.1667, 0.1667, 0.1577], ["Ga", 0.3333, 0.5, 0.1577], ["Ga", 0.5, 0.8333, 0.1577], ["Ga", 0.5, 0.3333, 0.1577], ["Ga", 0.6667, 0.6667, 0.1577], ["Ga", 0.8333, 1.0, 0.1577], ["Ga", 0.6667, 0.1667, 0.1577], ["Ga", 0.8333, 0.5, 0.1577], ["Ga", 0.0, 0.8333, 0.1577], ["Ga", 1.0, 0.3333, 0.1577], ["N", 0.0, 0.5, 0.1706], ["N", 0.1667, 0.8333, 0.1706], ["N", 0.0, 0.0, 0.1706], ["N", 0.1667, 0.3333, 0.1706], ["N", 0.3333, 0.6667, 0.1706], ["N", 0.3333, 0.1667, 0.1706], ["N", 0.5, 0.5, 0.1706], ["N", 0.6667, 0.8333, 0.1706], ["N", 0.5, 0.0, 0.1706], ["N", 0.6667, 0.3333, 0.1706], ["N", 0.8333, 0.6667, 0.1706], ["N", 0.8333, 0.1667, 0.1706], ["Ga", 0.0, 0.5, 0.2102], ["Ga", 0.1667, 0.8333, 0.2102], ["Ga", 0.0, 0.0, 0.2102], ["Ga", 0.1667, 0.3333, 0.2102], ["Ga", 0.3333, 0.6667, 0.2102], ["Ga", 0.3333, 0.1667, 0.2102], ["Ga", 0.5, 0.5, 0.2102], ["Ga", 0.6667, 0.8333, 0.2102], ["Ga", 0.5, 0.0, 0.2102], ["Ga", 0.6667, 0.3333, 0.2102], ["Ga", 0.8333, 0.6667, 0.2102], ["Ga", 0.8333, 0.1667, 0.2102], ["N", 0.1667, 0.6667, 0.2232], ["N", 0.3333, 1.0, 0.2232], ["N", 0.1667, 0.1667, 0.2232], ["N", 0.3333, 0.5, 0.2232], ["N", 0.5, 0.8333, 0.2232], ["N", 0.5, 0.3333, 0.2232], ["N", 0.6667, 0.6667, 0.2232], ["N", 0.8333, 1.0, 0.2232], ["N", 0.6667, 0.1667, 0.2232], ["N", 0.8333, 0.5, 0.2232], ["N", 0.0, 0.8333, 0.2232], ["N", 1.0, 0.3333, 0.2232], ["H", 0.3333, 1.0, 0.2438], ["H", 0.1667, 0.1667, 0.2438], ["H", 0.3333, 0.5, 0.2438], ["H", 0.5, 0.8333, 0.2438], ["H", 0.6667, 0.6667, 0.2438], ["H", 0.6667, 0.1667, 0.2438], ["H", 0.8333, 0.5, 0.2438], ["H", 0.0, 0.8333, 0.2438], ["H", 1.0, 0.3333, 0.2438], ["O", 0.4668, 0.0108, 0.9112], ["O", 0.666, 0.4797, 0.9203], ["O", 0.5211, 0.8516, 0.6457], ["P", 0.496, 0.842, 0.6773], ["P", 0.9414, 0.4266, 0.8591], ["P", 0.057, 0.8057, 0.904], ["O", 0.4011, 0.8367, 0.8062], ["O", 0.3441, 0.5201, 0.673], ["P", 0.3448, 0.1962, 0.6334], ["O", 0.0125, 0.5019, 0.6067], ["O", 0.3036, 0.5839, 0.8148], ["O", 0.6561, 0.9934, 0.7979], ["P", 0.3304, 0.0549, 0.7393], ["P", 0.6413, 0.3216, 0.8614], ["O", 0.9256, 0.7944, 0.8973], ["O", 0.897, 0.4232, 0.8239], ["O", 0.6408, 0.2946, 0.6033], ["P", 0.2601, 0.7751, 0.869], ["O", 0.2328, 0.6553, 0.943], ["O", 0.295, 0.1059, 0.9629], ["O", 0.2439, 0.3692, 0.9636], ["O", 0.751, 0.5236, 0.8021], ["O", 0.4817, 0.1945, 0.6432], ["O", 0.5259, 0.1717, 0.8725], ["P", 0.7131, 0.469, 0.7703], ["O", 0.019, 0.3168, 0.6368], ["O", 0.7658, 0.6132, 0.9652], ["P", 0.6668, 0.4797, 0.9494], ["P", 0.4614, 0.615, 0.8194], ["P", 0.6415, 0.2933, 0.634], ["O", 0.9825, 0.7893, 0.6454], ["O", 0.9746, 0.9247, 0.6054], ["O", 0.2104, 0.4524, 0.6032], ["O", 0.424, 0.6742, 0.9702], ["O", 0.6551, 0.3504, 0.9641], ["O", 0.3457, 0.3003, 0.9225], ["P", 0.3756, 0.666, 0.9412], ["P", 0.5276, 0.033, 0.8792], ["P", 0.9347, 0.1618, 0.6217], ["O", 0.7337, 0.3357, 0.7804], ["O", 0.3327, 0.1689, 0.6032], ["O", 0.6849, 0.0535, 0.9339], ["P", 0.2101, 0.1037, 0.7729], ["O", 0.2142, 0.7252, 0.8399], ["P", 0.2595, 0.6992, 0.8096], ["O", 0.2875, 0.0109, 0.7706], ["O", 0.5118, 0.9812, 0.6048], ["O", 0.5519, 0.9691, 0.6925], ["O", 0.0164, 0.3504, 0.8598], ["O", 0.0688, 0.9427, 0.6875], ["O", 0.6579, 0.449, 0.6406], ["O", 0.4759, 0.1296, 0.7319], ["O", 0.165, 0.8352, 0.8806], ["O", 0.5699, 0.6088, 0.6501], ["O", 0.2452, 0.1413, 0.7411], ["O", 0.7107, 0.8891, 0.9642], ["O", 0.7787, 0.3259, 0.87], ["P", 0.9604, 0.7875, 0.6768], ["O", 0.8195, 0.1681, 0.6048], ["O", 0.3474, 0.4493, 0.7594], ["O", 0.0343, 0.9771, 0.9646], ["O", 0.5014, 0.465, 0.9613], ["O", 0.7983, 0.5573, 0.7487], ["O", 0.9829, 0.5685, 0.8682], ["O", 0.1808, 0.567, 0.6453], ["P", 0.8063, 0.0192, 0.9461], ["O", 0.396, 0.9255, 0.8632], ["P", 0.0637, 0.5622, 0.935], ["P", 0.763, 0.3904, 0.8104], ["O", 0.3803, 0.5448, 0.9271], ["O", 0.6375, 0.2893, 0.8285], ["O", 0.0458, 0.6829, 0.9224], ["O", 0.8844, 0.1483, 0.9652], ["O", 0.5564, 0.7439, 0.6874], ["O", 0.157, 0.9451, 0.923], ["P", 0.5398, 0.8655, 0.7866], ["O", 0.4018, 0.3657, 0.6363], ["O", 0.6109, 0.4319, 0.8663], ["O", 0.9985, 0.54, 0.9634], ["O", 0.5355, 0.5055, 0.6992], ["O", 0.6424, 0.8441, 0.6043], ["O", 0.1421, 0.6574, 0.7917], ["P", 0.1038, 0.4576, 0.6218], ["O", 0.4532, 0.4741, 0.8075], ["O", 0.2223, 0.1252, 0.6503], ["O", 0.5513, 0.7277, 0.7981], ["O", 0.1639, 0.8443, 0.9664], ["O", 0.0718, 0.0419, 0.7842], ["O", 0.8929, 0.0568, 0.6427], ["O", 0.4836, 0.8062, 0.9273], ["O", 0.4921, 0.8341, 0.7585], ["P", 0.1914, 0.9036, 0.6914], ["O", 0.323, 0.2418, 0.7884], ["O", 0.8667, 0.6653, 0.6035], ["O", 0.3309, 0.7345, 0.6803], ["O", 0.8181, 0.7164, 0.6864], ["O", 0.379, 0.7191, 0.6054], ["P", 0.4111, 0.4009, 0.7788], ["O", 0.8817, 0.0023, 0.924], ["P", 0.5059, 0.5872, 0.6805], ["P", 0.9905, 0.8023, 0.6139], ["P", 0.5273, 0.9637, 0.9345], ["O", 0.504, 0.6371, 0.8475], ["O", 0.2839, 0.6909, 0.8886], ["P", 0.233, 0.571, 0.6756], ["O", 0.2234, 0.918, 0.723], ["O", 0.7393, 0.2746, 0.6503], ["O", 0.0313, 0.44, 0.9191], ["O", 0.1262, 0.4991, 0.6957], ["O", 0.3126, 0.9646, 0.6742], ["O", 0.0723, 0.7416, 0.6874], ["O", 0.6541, 0.0258, 0.8779], ["P", 0.5504, 0.4894, 0.6308], ["P", 0.1618, 0.9714, 0.9541], ["O", 0.0433, 0.1765, 0.599], ["P", 0.514, 0.8502, 0.614], ["P", 0.3569, 0.4009, 0.9422], ["O", 0.5643, 0.5375, 0.6023], ["O", 0.4676, 0.9674, 0.9618], ["O", 0.5514, 0.4046, 0.7687], ["O", 0.1321, 0.8198, 0.6054]]}, "structure_after_r2scan": {"lattice_angstrom": [[9.567, 5.524, 0.0], [-9.567, 5.524, 0.0], [0.0, 0.0, 49.419]], "sites_fractional": [["Ga", 0.0009, 0.4995, 0.5679], ["Ga", 0.1644, 0.8311, 0.5672], ["Ga", 0.0033, 0.008, 0.5715], ["Ga", 0.1587, 0.3274, 0.5707], ["Ga", 0.3359, 0.6649, 0.5676], ["Ga", 0.3363, 0.167, 0.5654], ["Ga", 0.5003, 0.4991, 0.5664], ["Ga", 0.6668, 0.8342, 0.5667], ["Ga", 0.5008, 0.9982, 0.5667], ["Ga", 0.6679, 0.333, 0.5672], ["Ga", 0.8373, 0.6685, 0.5669], ["Ga", 0.8316, 0.166, 0.5677], ["N", 0.1687, 0.6655, 0.5553], ["N", 0.3332, 0.997, 0.555], ["N", 0.1705, 0.1682, 0.5552], ["N", 0.3331, 0.4971, 0.555], ["N", 0.5002, 0.8323, 0.5532], ["N", 0.504, 0.3356, 0.554], ["N", 0.6687, 0.6671, 0.5553], ["N", 0.8349, 0.9996, 0.5554], ["N", 0.6651, 0.1661, 0.5546], ["N", 0.8353, 0.4999, 0.555], ["N", 0.0016, 0.837, 0.5541], ["N", 0.9986, 0.3332, 0.5548], ["Ga", 0.1671, 0.6665, 0.5156], ["Ga", 0.3331, 0.9989, 0.5152], ["Ga", 0.1659, 0.1667, 0.5159], ["Ga", 0.3325, 0.4991, 0.5157], ["Ga", 0.4999, 0.833, 0.5147], ["Ga", 0.5009, 0.334, 0.5148], ["Ga", 0.6673, 0.6671, 0.5153], ["Ga", 0.8346, 0.0, 0.5159], ["Ga", 0.6668, 0.1666, 0.5152], ["Ga", 0.8341, 0.5002, 0.5154], ["Ga", 0.0004, 0.8348, 0.5154], ["Ga", 0.0005, 0.3334, 0.5156], ["N", 0.0, 0.5, 0.5022], ["N", 0.1667, 0.8333, 0.5022], ["N", 0.0, 0.0, 0.5022], ["N", 0.1667, 0.3333, 0.5022], ["N", 0.3333, 0.6667, 0.5022], ["N", 0.3333, 0.1667, 0.5022], ["N", 0.5, 0.5, 0.5022], ["N", 0.6667, 0.8333, 0.5022], ["N", 0.5, 0.0, 0.5022], ["N", 0.6667, 0.3333, 0.5022], ["N", 0.8333, 0.6667, 0.5022], ["N", 0.8333, 0.1667, 0.5022], ["Ga", 0.0, 0.5, 0.4626], ["Ga", 0.1667, 0.8333, 0.4626], ["Ga", 0.0, 0.0, 0.4626], ["Ga", 0.1667, 0.3333, 0.4626], ["Ga", 0.3333, 0.6667, 0.4626], ["Ga", 0.3333, 0.1667, 0.4626], ["Ga", 0.5, 0.5, 0.4626], ["Ga", 0.6667, 0.8333, 0.4626], ["Ga", 0.5, 0.0, 0.4626], ["Ga", 0.6667, 0.3333, 0.4626], ["Ga", 0.8333, 0.6667, 0.4626], ["Ga", 0.8333, 0.1667, 0.4626], ["N", 0.1667, 0.6667, 0.4497], ["N", 0.3333, 1.0, 0.4497], ["N", 0.1667, 0.1667, 0.4497], ["N", 0.3333, 0.5, 0.4497], ["N", 0.5, 0.8333, 0.4497], ["N", 0.5, 0.3333, 0.4497], ["N", 0.6667, 0.6667, 0.4497], ["N", 0.8333, 1.0, 0.4497], ["N", 0.6667, 0.1667, 0.4497], ["N", 0.8333, 0.5, 0.4497], ["N", 0.0, 0.8333, 0.4497], ["N", 1.0, 0.3333, 0.4497], ["Ga", 0.1667, 0.6667, 0.4101], ["Ga", 0.3333, 1.0, 0.4101], ["Ga", 0.1667, 0.1667, 0.4101], ["Ga", 0.3333, 0.5, 0.4101], ["Ga", 0.5, 0.8333, 0.4101], ["Ga", 0.5, 0.3333, 0.4101], ["Ga", 0.6667, 0.6667, 0.4101], ["Ga", 0.8333, 1.0, 0.4101], ["Ga", 0.6667, 0.1667, 0.4101], ["Ga", 0.8333, 0.5, 0.4101], ["Ga", 0.0, 0.8333, 0.4101], ["Ga", 1.0, 0.3333, 0.4101], ["N", 0.0, 0.5, 0.3971], ["N", 0.1667, 0.8333, 0.3971], ["N", 0.0, 0.0, 0.3971], ["N", 0.1667, 0.3333, 0.3971], ["N", 0.3333, 0.6667, 0.3971], ["N", 0.3333, 0.1667, 0.3971], ["N", 0.5, 0.5, 0.3971], ["N", 0.6667, 0.8333, 0.3971], ["N", 0.5, 0.0, 0.3971], ["N", 0.6667, 0.3333, 0.3971], ["N", 0.8333, 0.6667, 0.3971], ["N", 0.8333, 0.1667, 0.3971], ["Ga", 0.0, 0.5, 0.3575], ["Ga", 0.1667, 0.8333, 0.3575], ["Ga", 0.0, 0.0, 0.3575], ["Ga", 0.1667, 0.3333, 0.3575], ["Ga", 0.3333, 0.6667, 0.3575], ["Ga", 0.3333, 0.1667, 0.3575], ["Ga", 0.5, 0.5, 0.3575], ["Ga", 0.6667, 0.8333, 0.3575], ["Ga", 0.5, 0.0, 0.3575], ["Ga", 0.6667, 0.3333, 0.3575], ["Ga", 0.8333, 0.6667, 0.3575], ["Ga", 0.8333, 0.1667, 0.3575], ["N", 0.1667, 0.6667, 0.3446], ["N", 0.3333, 1.0, 0.3446], ["N", 0.1667, 0.1667, 0.3446], ["N", 0.3333, 0.5, 0.3446], ["N", 0.5, 0.8333, 0.3446], ["N", 0.5, 0.3333, 0.3446], ["N", 0.6667, 0.6667, 0.3446], ["N", 0.8333, 1.0, 0.3446], ["N", 0.6667, 0.1667, 0.3446], ["N", 0.8333, 0.5, 0.3446], ["N", 0.0, 0.8333, 0.3446], ["N", 1.0, 0.3333, 0.3446], ["H", 0.3333, 1.0, 0.3239], ["H", 0.1667, 0.1667, 0.3239], ["H", 0.3333, 0.5, 0.3239], ["H", 0.5, 0.8333, 0.3239], ["H", 0.6667, 0.6667, 0.3239], ["H", 0.6667, 0.1667, 0.3239], ["H", 0.8333, 0.5, 0.3239], ["H", 0.0, 0.8333, 0.3239], ["H", 1.0, 0.3333, 0.3239], ["Ga", 0.9992, 0.5013, 0.9998], ["Ga", 0.1643, 0.8298, 0.0026], ["Ga", 0.9995, 0.9958, 0.0015], ["Ga", 0.1726, 0.3345, 0.9994], ["Ga", 0.3401, 0.6685, 0.0035], ["Ga", 0.3282, 0.1595, 0.9991], ["Ga", 0.4977, 0.499, 0.0004], ["Ga", 0.6706, 0.8403, 0.9988], ["Ga", 0.4976, 0.9975, 0.9997], ["Ga", 0.6651, 0.3333, 0.0004], ["Ga", 0.8262, 0.6595, 1.0], ["Ga", 0.8366, 0.1657, 0.0001], ["N", 0.1696, 0.665, 0.013], ["N", 0.3342, 0.9987, 0.0135], ["N", 0.1665, 0.1663, 0.0128], ["N", 0.3344, 0.4986, 0.0142], ["N", 0.5054, 0.839, 0.0138], ["N", 0.4942, 0.329, 0.0124], ["N", 0.6624, 0.6687, 0.0123], ["N", 0.837, 0.0007, 0.0138], ["N", 0.6662, 0.1655, 0.0115], ["N", 0.8321, 0.4972, 0.0136], ["N", 0.9932, 0.8246, 0.0139], ["N", 0.0046, 0.336, 0.0114], ["Ga", 0.1666, 0.6661, 0.0529], ["Ga", 0.3343, 0.0007, 0.0528], ["Ga", 0.167, 0.167, 0.0524], ["Ga", 0.3336, 0.499, 0.0533], ["Ga", 0.5021, 0.8353, 0.0529], ["Ga", 0.4986, 0.3324, 0.0523], ["Ga", 0.6661, 0.6676, 0.0522], ["Ga", 0.8336, 0.9997, 0.0528], ["Ga", 0.6664, 0.1664, 0.052], ["Ga", 0.8332, 0.5, 0.0527], ["Ga", 0.9981, 0.8317, 0.053], ["Ga", 0.0011, 0.3339, 0.0519], ["N", 0.0, 0.5, 0.0655], ["N", 0.1667, 0.8333, 0.0655], ["N", 0.0, 0.0, 0.0655], ["N", 0.1667, 0.3333, 0.0655], ["N", 0.3333, 0.6667, 0.0655], ["N", 0.3333, 0.1667, 0.0655], ["N", 0.5, 0.5, 0.0655], ["N", 0.6667, 0.8333, 0.0655], ["N", 0.5, 0.0, 0.0655], ["N", 0.6667, 0.3333, 0.0655], ["N", 0.8333, 0.6667, 0.0655], ["N", 0.8333, 0.1667, 0.0655], ["Ga", 0.0, 0.5, 0.1051], ["Ga", 0.1667, 0.8333, 0.1051], ["Ga", 0.0, 0.0, 0.1051], ["Ga", 0.1667, 0.3333, 0.1051], ["Ga", 0.3333, 0.6667, 0.1051], ["Ga", 0.3333, 0.1667, 0.1051], ["Ga", 0.5, 0.5, 0.1051], ["Ga", 0.6667, 0.8333, 0.1051], ["Ga", 0.5, 0.0, 0.1051], ["Ga", 0.6667, 0.3333, 0.1051], ["Ga", 0.8333, 0.6667, 0.1051], ["Ga", 0.8333, 0.1667, 0.1051], ["N", 0.1667, 0.6667, 0.1181], ["N", 0.3333, 1.0, 0.1181], ["N", 0.1667, 0.1667, 0.1181], ["N", 0.3333, 0.5, 0.1181], ["N", 0.5, 0.8333, 0.1181], ["N", 0.5, 0.3333, 0.1181], ["N", 0.6667, 0.6667, 0.1181], ["N", 0.8333, 1.0, 0.1181], ["N", 0.6667, 0.1667, 0.1181], ["N", 0.8333, 0.5, 0.1181], ["N", 0.0, 0.8333, 0.1181], ["N", 1.0, 0.3333, 0.1181], ["Ga", 0.1667, 0.6667, 0.1577], ["Ga", 0.3333, 1.0, 0.1577], ["Ga", 0.1667, 0.1667, 0.1577], ["Ga", 0.3333, 0.5, 0.1577], ["Ga", 0.5, 0.8333, 0.1577], ["Ga", 0.5, 0.3333, 0.1577], ["Ga", 0.6667, 0.6667, 0.1577], ["Ga", 0.8333, 1.0, 0.1577], ["Ga", 0.6667, 0.1667, 0.1577], ["Ga", 0.8333, 0.5, 0.1577], ["Ga", 0.0, 0.8333, 0.1577], ["Ga", 1.0, 0.3333, 0.1577], ["N", 0.0, 0.5, 0.1706], ["N", 0.1667, 0.8333, 0.1706], ["N", 0.0, 0.0, 0.1706], ["N", 0.1667, 0.3333, 0.1706], ["N", 0.3333, 0.6667, 0.1706], ["N", 0.3333, 0.1667, 0.1706], ["N", 0.5, 0.5, 0.1706], ["N", 0.6667, 0.8333, 0.1706], ["N", 0.5, 0.0, 0.1706], ["N", 0.6667, 0.3333, 0.1706], ["N", 0.8333, 0.6667, 0.1706], ["N", 0.8333, 0.1667, 0.1706], ["Ga", 0.0, 0.5, 0.2102], ["Ga", 0.1667, 0.8333, 0.2102], ["Ga", 0.0, 0.0, 0.2102], ["Ga", 0.1667, 0.3333, 0.2102], ["Ga", 0.3333, 0.6667, 0.2102], ["Ga", 0.3333, 0.1667, 0.2102], ["Ga", 0.5, 0.5, 0.2102], ["Ga", 0.6667, 0.8333, 0.2102], ["Ga", 0.5, 0.0, 0.2102], ["Ga", 0.6667, 0.3333, 0.2102], ["Ga", 0.8333, 0.6667, 0.2102], ["Ga", 0.8333, 0.1667, 0.2102], ["N", 0.1667, 0.6667, 0.2232], ["N", 0.3333, 1.0, 0.2232], ["N", 0.1667, 0.1667, 0.2232], ["N", 0.3333, 0.5, 0.2232], ["N", 0.5, 0.8333, 0.2232], ["N", 0.5, 0.3333, 0.2232], ["N", 0.6667, 0.6667, 0.2232], ["N", 0.8333, 1.0, 0.2232], ["N", 0.6667, 0.1667, 0.2232], ["N", 0.8333, 0.5, 0.2232], ["N", 0.0, 0.8333, 0.2232], ["N", 1.0, 0.3333, 0.2232], ["H", 0.3333, 1.0, 0.2438], ["H", 0.1667, 0.1667, 0.2438], ["H", 0.3333, 0.5, 0.2438], ["H", 0.5, 0.8333, 0.2438], ["H", 0.6667, 0.6667, 0.2438], ["H", 0.6667, 0.1667, 0.2438], ["H", 0.8333, 0.5, 0.2438], ["H", 0.0, 0.8333, 0.2438], ["H", 1.0, 0.3333, 0.2438], ["O", 0.4403, 0.0089, 0.9117], ["O", 0.6588, 0.4786, 0.92], ["O", 0.5156, 0.8446, 0.645], ["P", 0.4812, 0.8423, 0.6763], ["P", 0.892, 0.4095, 0.8616], ["P", 0.0169, 0.7962, 0.907], ["O", 0.3333, 0.8697, 0.8067], ["O", 0.3032, 0.5138, 0.6832], ["P", 0.3639, 0.1756, 0.6321], ["O", 0.0124, 0.4953, 0.606], ["O", 0.2628, 0.6182, 0.8087], ["O", 0.5853, 0.0526, 0.7993], ["P", 0.2601, 0.0933, 0.7446], ["P", 0.592, 0.3201, 0.8628], ["O", 0.88, 0.7799, 0.9057], ["O", 0.8522, 0.4113, 0.8263], ["O", 0.6746, 0.3397, 0.6042], ["P", 0.2077, 0.7718, 0.8697], ["O", 0.2143, 0.647, 0.9429], ["O", 0.2837, 0.1061, 0.9622], ["O", 0.2354, 0.3683, 0.9632], ["O", 0.7211, 0.5325, 0.8064], ["O", 0.5123, 0.2024, 0.6423], ["O", 0.4758, 0.169, 0.8734], ["P", 0.6772, 0.4857, 0.7746], ["O", 0.0144, 0.309, 0.6364], ["O", 0.7601, 0.6127, 0.9647], ["P", 0.6594, 0.4791, 0.9491], ["P", 0.4239, 0.6722, 0.817], ["P", 0.6648, 0.3314, 0.6348], ["O", 0.9983, 0.7879, 0.6463], ["O", 0.9924, 0.93, 0.6061], ["O", 0.2074, 0.4429, 0.603], ["O", 0.413, 0.6763, 0.969], ["O", 0.6468, 0.3495, 0.9637], ["O", 0.3399, 0.3024, 0.922], ["P", 0.359, 0.6635, 0.9405], ["P", 0.4789, 0.0297, 0.8782], ["P", 0.9266, 0.1564, 0.6212], ["O", 0.6963, 0.349, 0.782], ["O", 0.3747, 0.1855, 0.6015], ["O", 0.6675, 0.0438, 0.9292], ["P", 0.1591, 0.1647, 0.7784], ["O", 0.1618, 0.7216, 0.8408], ["P", 0.2022, 0.7225, 0.8089], ["O", 0.2331, 0.0681, 0.7769], ["O", 0.5076, 0.977, 0.6043], ["O", 0.5428, 0.9758, 0.6892], ["O", 0.9545, 0.3219, 0.8625], ["O", 0.0465, 0.9666, 0.6839], ["O", 0.6376, 0.4628, 0.6423], ["O", 0.3999, 0.1574, 0.734], ["O", 0.1009, 0.8202, 0.8803], ["O", 0.4975, 0.58, 0.651], ["O", 0.1827, 0.1871, 0.7461], ["O", 0.7008, 0.8942, 0.9628], ["O", 0.7269, 0.3218, 0.8721], ["P", 0.9377, 0.8096, 0.6742], ["O", 0.8122, 0.1666, 0.6047], ["O", 0.3586, 0.5107, 0.7558], ["O", 0.0222, 0.9758, 0.9651], ["O", 0.4945, 0.4679, 0.9607], ["O", 0.7549, 0.5791, 0.753], ["O", 0.9435, 0.5538, 0.8703], ["O", 0.1834, 0.5583, 0.6444], ["P", 0.7931, 0.0269, 0.9448], ["O", 0.3372, 0.9268, 0.8647], ["P", 0.0448, 0.5571, 0.9353], ["P", 0.7226, 0.3914, 0.8127], ["O", 0.3668, 0.5434, 0.9264], ["O", 0.5921, 0.2923, 0.83], ["O", 0.0255, 0.6779, 0.9237], ["O", 0.8538, 0.1568, 0.9638], ["O", 0.5294, 0.738, 0.6883], ["O", 0.1336, 0.9405, 0.9232], ["P", 0.4789, 0.9215, 0.7871], ["O", 0.3765, 0.3273, 0.6401], ["O", 0.5589, 0.4284, 0.8677], ["O", 0.984, 0.5366, 0.9641], ["O", 0.5163, 0.5014, 0.6997], ["O", 0.6379, 0.8401, 0.6038], ["O", 0.0786, 0.6781, 0.7926], ["P", 0.1016, 0.4502, 0.6215], ["O", 0.4434, 0.5461, 0.8057], ["O", 0.2426, 0.0608, 0.6443], ["O", 0.5105, 0.7936, 0.7971], ["O", 0.1562, 0.8454, 0.966], ["O", 0.024, 0.1071, 0.7909], ["O", 0.8836, 0.0472, 0.6413], ["O", 0.4599, 0.8022, 0.9254], ["O", 0.4312, 0.8925, 0.759], ["P", 0.1419, 0.9139, 0.7], ["O", 0.2738, 0.31, 0.7912], ["O", 0.8653, 0.6698, 0.6043], ["O", 0.3154, 0.7431, 0.6766], ["O", 0.7887, 0.7536, 0.6745], ["O", 0.3747, 0.7156, 0.6043], ["P", 0.3927, 0.455, 0.7791], ["O", 0.8846, 0.0238, 0.9244], ["P", 0.4685, 0.5774, 0.6836], ["P", 0.997, 0.8013, 0.6147], ["P", 0.5104, 0.9615, 0.933], ["O", 0.4493, 0.6937, 0.8458], ["O", 0.2391, 0.6946, 0.8895], ["P", 0.2078, 0.5807, 0.6764], ["O", 0.1396, 0.9521, 0.7311], ["O", 0.7764, 0.3391, 0.6512], ["O", 0.0084, 0.4337, 0.9196], ["O", 0.084, 0.5308, 0.6926], ["O", 0.2789, 0.9517, 0.6902], ["O", 0.013, 0.756, 0.6956], ["O", 0.6011, 0.0191, 0.8728], ["P", 0.508, 0.4707, 0.6332], ["P", 0.1495, 0.9709, 0.9542], ["O", 0.0321, 0.1703, 0.5979], ["P", 0.5093, 0.8455, 0.6136], ["P", 0.3487, 0.4019, 0.9417], ["O", 0.5136, 0.5124, 0.6043], ["O", 0.4645, 0.9697, 0.9613], ["O", 0.5134, 0.4159, 0.7751], ["O", 0.1312, 0.8066, 0.6046]]}, "definitions": "The barrier for holes is the channel's valence edge less the insulator's, and that for electrons is the insulator's conduction edge less the channel's. By our own rule, the glass's valence edge passes over one filled level for every 20 anions, which in oxides usually puts it 0.2 to 0.7 eV under the highest, and with nitrogen can put it further. Its conduction edge passes over up to as many empty levels that are spread over fewer than ten atoms.", "notes_on_the_results": {"why_null": "Most of this design's stacks have no gap, so charge can cross their interfaces and pin the line-up. The mean barriers are left null, as are those of each stack with no gap."}, "run_times": ["r²SCAN and HSE06 on the channel's crystal (4 atoms): 11 s on 16 vCPUs (Intel Xeon).", "melt, quench and vibrations of the glass with PET-MAD, 6 runs (112 atoms): 2,227 to 4,585 s each on 4 vCPUs (AMD EPYC).", "r²SCAN relaxation of the glass in the DFT code, 6 runs (112 atoms): 419 to 1,302 s each on 16 vCPUs (AMD EPYC, Intel Xeon).", "levels of the glass in the DFT code, once with HSE06 and twice with dielectric-dependent PBE0, 6 runs (112 atoms): 231 to 445 s each on 16 vCPUs (AMD EPYC, Intel Xeon).", "melt and quench of the insulator on the channel with PET-MAD, 10 runs (289 atoms): 955 to 2,110 s each on 16 vCPUs (AMD EPYC, Intel Xeon).", "r²SCAN relaxation of the stack in the DFT code, 10 runs (379 atoms): 726 to 1,161 s each on 16 vCPUs (AMD EPYC, Intel Xeon)."]}